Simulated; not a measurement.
{"fragment": "SiCl2CH3", "formula": "SiCH3Cl2", "face": "Mo₃Si(110)", "about": "Part of a network of reactions for the thermal atomic layer deposition of Mo3Si on itself. The slab was cut from the crystal at rev-vdW-DF2's lattice (a = 4.891 Å), and is 6.7 Å thick, with its lowest 44% of atoms held and Si outermost. In rev-vdW-DF2 it had the lowest surface energy of 15 endings of 5 low-index faces that aren't polar, each in its smallest cell, at chemical potentials midway between those of the film's equilibria with its two neighbouring solids. In rev-vdW-DF2's tests of this slab with Cl, CO and an adatom, a finer k-mesh than the energies' moved an energy of adsorption by up to 0.008 eV (0.5%), a wider cell (where the site was the same) by 0.005 eV (0.3%), and more held layers by 0.05 eV (3.1%), where the percentages are of those energies' mean size.", "method": "Plane-wave PAW DFT. rev-vdW-DF2 made the structures and vibrations, from starts that learned potentials proposed, and r²SCAN+rVV10, optB88-vdW and RPBE are single points on those structures. optB88-vdW is close kin to rev-vdW-DF2, so their agreement shows little, and RPBE has no dispersion, so it binds large fragments too weakly. A star marks what is adsorbed. Each fragment is alone in its cell on a clean face, where a film that grows is crowded and rough. Energies are electronic, with no zero-point energy unless they say so. The slab is Mo48Si24, with its lowest 32 atoms held, in a cell of 1.35 nm² by 25 Å, with a dipole correction. Its k-mesh is 2×2 shifted for structures and 3×3 shifted for energies, which are extrapolated from a Gaussian smearing of 0.2 eV. Each energy had a search for lower electronic states. rev-vdW-DF2's also tested for a magnet, and the other methods have spin only where it found one. Free molecules and solids were relaxed in rev-vdW-DF2 too, in cells and meshes of their own, and each method has one cutoff for them and the slab. Atoms count as bonded within 1.22 times the sum of their covalent radii plus 0.1 Å, and hollows of different stacking aren't told apart. Wavenumbers are with the slab held still, so by the reduced mass the stretch of a bond to one of its atoms is too low, by up to about half where that atom is much the lighter.", "search": "The learned potential PET-MAD relaxed 112 starts, which were made by docking it at random sites. It then tried 64 changes to the lowest. Another learned potential relaxed 144 more starts. DFT relaxed 5 of the proposed structures.", "known_errors": ["Against 9 binding energies of H, O and small molecules on Ru, Rh and Ir, derived from measurements, the mean absolute error was 0.33 eV (29% of the mean size) in rev-vdW-DF2, 0.49 (43%) in r²SCAN+rVV10, 0.33 (29%) in optB88-vdW and 0.29 (25%) in RPBE. In rev-vdW-DF2, all of them were too strong. RPBE's error is mostly that of NH₃ and two alkanes, which it binds too weakly or not at all. In rev-vdW-DF2, 7 differences between them of over 0.2 eV (0.61 on average) were 25% off, and 100% had the right sign. So rev-vdW-DF2 missed our pass mark (0.2 eV and 25%, with differences under 50% off and 85% right in sign). Trends between faces are barely tested. No measured case had a halogen, a precursor or a large ligand, or was on Mo or a compound.", "A random 75 early fragments were searched again, about three times as hard and from another seed. In rev-vdW-DF2 that found a state over 0.1 eV lower (3% of a mean formation energy) in 6 of them, by at most 0.8 eV. The larger ones among them had had about 50 to 65 starts on PET-MAD, where later ones have 112."], "first_starts_that_became_something_else_on_PET-MAD": {"SiClCH3* + Cl*": 19, "SiCH3* + 2 Cl*": 2}, "formation_energy_eV": {"reaction": "CH4(g) + SiH4(g) + 2 HCl(g) → SiCl2CH3* + 3.5 H2(g)", "rev-vdW-DF2": -2.68, "r²SCAN+rVV10": -2.66, "optB88-vdW": -2.75, "RPBE": -1.48, "range": "1.27 eV, 53% of their mean size (0.09 eV without RPBE)", "signs": "agree"}, "in_rev-vdW-DF2": {"bonded": "Si to 1 Mo; Cl to 1 Mo", "bonds_to_the_slab_Å": {"Si5–Mo(s)": [2.52], "Cl6–Mo(s)": [2.64]}, "own_bonds_Å": {"C1–H2": 1.1, "C1–H3": 1.1, "C1–H4": 1.1, "C1–Si5": 1.88, "Si5–Cl6": 2.28, "Si5–Cl7": 2.12}, "bader_charge_e": -0.36, "bader_charges_e": {"C1": -0.71, "H2": 0.03, "H3": 0.01, "H4": 0.02, "Si5": 1.7, "Cl6": -0.68, "Cl7": -0.74}, "work_function_eV": {"clean": 4.7, "with_it": 4.9}, "d_band_centre_of_the_bonded_atoms_when_clean_eV": -0.28, "largest_move_of_a_slab_atom_Å": 0.14, "wavenumbers_cm-1": "36 56 75 105 146 162 172 182 203 271 312 445 675 754 772 1222 1390 1394 2937 3016 3031", "poses_and_their_eV_above_it_on_the_structures_mesh": [["Si to 1 Mo; Cl to 1 Mo", 0.0], ["Si to 1 Mo and 1 Si; Cl to 1 Mo (×2)", 0.07], ["Si to 1 Si; Cl to 1 Mo (×2)", 0.46]], "structure_Å": "C1 0.00 0.00 3.26; H2 0.33 -0.41 4.22; H3 -0.88 -0.56 2.91; H4 -0.29 1.05 3.40; Si5 1.39 -0.06 2.00; Cl6 1.95 -2.26 2.15; Cl7 3.02 0.79 3.07; Mo(s) 1.28 0.51 -0.46; Mo(s) 2.10 -2.50 -0.47"}, "run_times": ["a search for a fragment's poses with the learned potential PET-MAD (79 atoms): 524 s on 16 vCPUs (AMD EPYC).", "relaxations with a learned potential, and not DFT (79 atoms): 19 s on one shared H100.", "rev-vdW-DF2 relaxation of a slab, 6 runs (72 to 79 atoms): 31 to 178 s each on 16 vCPUs (AMD EPYC).", "rev-vdW-DF2 single point on a slab, with a search for lower electronic states, 3 runs (72 to 79 atoms): 15 to 995 s each on 16 vCPUs (AMD EPYC, Intel Xeon).", "r²SCAN+rVV10 single point on a slab, with a search for lower electronic states, 2 runs (72 to 79 atoms): 108 to 212 s each on 16 vCPUs (AMD EPYC).", "optB88-vdW single point on a slab, with a search for lower electronic states, 2 runs (72 to 79 atoms): 43 to 74 s each on 16 vCPUs (AMD EPYC).", "RPBE single point on a slab, with a search for lower electronic states, 2 runs (72 to 79 atoms): 35 to 61 s each on 16 vCPUs (AMD EPYC).", "rev-vdW-DF2 force constants of an adsorbate by finite differences in the DFT code, 2 runs (79 atoms): 370 to 560 s each on 16 vCPUs (AMD EPYC)."]}